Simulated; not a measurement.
{"formula": "AgGaGeSe4", "space_group": "I-4", "property": "infrared spectrum", "method": {"name": "r²SCAN+rVV10, from the harmonic vibrations at Γ and the Born charges, with the response to a field in r²SCAN", "program": "dft", "known_error": "In our tests of r²SCAN on 200 measured infrared and Raman lines of 41 crystals, half of the frequencies were within 1.6% and nine in ten within 7%, soft ones worst, but no intensity was compared with a measurement."}, "notes": ["By symmetry, the optical modes are 3A, seen in Raman spectra alone; and 5B + 5E, seen in both Raman and infrared spectra.", "Only a few kinds of bond are examined in naming a mode's motion, so it may also stretch others.", "The lines are at their harmonic, transverse frequencies. Stability away from Γ wasn't calculated. Intensities are areas, averaged over directions and for a mole of the formula as it's written. A relative one has the largest as 100, and is null where symmetry forbids the line. Brackets give the direction of the field that is absorbed. Only the main shares of the kinetic energy are given.", "The remaining notes are on the crystal's structure and ground state.", "r²SCAN+rVV10 puts Cu's and Ag's filled d levels too high, so such a compound's gap is typically 0.6 to 1.1 eV too narrow, and can close."], "structure": {"cell": {"a": 5.765, "c": 10.458}, "sites": [["Ag", "2a", 0, 0, 0], ["Ga", "2c", 0, 0.5, 0.25], ["Ge", "2b", 0, 0, 0.5], ["Se", "8g", 0.2207, 0.2409, 0.6383]], "relaxed_in": "r²SCAN+rVV10", "starting_structure": "a calculated one, made by putting other elements into a structure from the Materials Project or the Crystallography Open Database and relaxing it with the learned potential PET-OMat"}, "values": {"infrared_active_lines": 10, "strongest_line_cm-1": 245, "its_intensity_km_per_mol": 421, "total_intensity_km_per_mol": 1133, "highest_polar_longitudinal_frequency_cm-1": 291, "lines": [{"frequency_cm-1": 49, "symmetry": "E (⊥ c)", "relative_intensity": 1, "raman_active": true, "kinetic_energy": "Ag 46%, Se 44%"}, {"frequency_cm-1": 68, "symmetry": "B (∥ c)", "relative_intensity": 0, "raman_active": true, "kinetic_energy": "Ag 61%, Se 19%"}, {"frequency_cm-1": 106, "symmetry": "E (⊥ c)", "relative_intensity": 0, "raman_active": true, "kinetic_energy": "Se 54%, Ge 28%, Ga 15%"}, {"frequency_cm-1": 121, "symmetry": "B (∥ c)", "relative_intensity": 11, "raman_active": true, "kinetic_energy": "Se 60%, Ga 35%"}, {"frequency_cm-1": 134, "symmetry": "A", "relative_intensity": null, "raman_active": true, "kinetic_energy": "Se 100%"}, {"frequency_cm-1": 149, "symmetry": "E (⊥ c)", "relative_intensity": 16, "raman_active": true, "kinetic_energy": "Se 62%, Ag 33%"}, {"frequency_cm-1": 167, "symmetry": "B (∥ c)", "relative_intensity": 11, "raman_active": true, "kinetic_energy": "Se 68%, Ag 16%"}, {"frequency_cm-1": 178, "symmetry": "A", "relative_intensity": null, "raman_active": true, "kinetic_energy": "Se 100%"}, {"frequency_cm-1": 208, "symmetry": "A", "relative_intensity": null, "raman_active": true, "kinetic_energy": "Se 100%"}, {"frequency_cm-1": 210, "symmetry": "B (∥ c)", "relative_intensity": 42, "raman_active": true, "kinetic_energy": "Se 58%, Ga 42%", "motion": "stretches Ga–Se"}, {"frequency_cm-1": 245, "symmetry": "E (⊥ c)", "relative_intensity": 100, "raman_active": true, "kinetic_energy": "Ga 50%, Se 46%", "motion": "stretches Ga–Se"}, {"frequency_cm-1": 268, "symmetry": "E (⊥ c)", "relative_intensity": 55, "raman_active": true, "kinetic_energy": "Ge 54%, Se 38%", "motion": "stretches Ge–Se"}, {"frequency_cm-1": 280, "symmetry": "B (∥ c)", "relative_intensity": 31, "raman_active": true, "kinetic_energy": "Ge 59%, Se 39%", "motion": "stretches Ge–Se"}]}, "ground_state": {"method": "r²SCAN+rVV10", "program": "dft", "energy_above_hull_meV_per_atom": 0, "magnetic_order": "none"}, "notes_on_the_results": {"notes": ["The Born charges, as means over directions and each element's atoms, are 1.02 for Ag, 2.71 for Ga, 2.79 for Ge and −1.63 for Se. A line's dipole needn't follow from the mean Born charges, since their principal values run from −2.47 to −0.95 for Se."]}, "run_times": {"this_property": ["r²SCAN+rVV10 finite-difference Γ-point phonons with their ground state (7 atoms, 5×5×5 k-mesh): 55 s on 16 vCPUs (AMD EPYC).", "r²SCAN DFPT permittivity and Born charges with their ground state (7 atoms, 5×5×5 k-mesh, further k-points of its own for the field's response): 25 s on 16 vCPUs (AMD EPYC).", "Together these used 21 vCPU-minutes."]}}